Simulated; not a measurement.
{"formula": "Ba3SrN2F2", "space_group": "Cm", "property": "vacancy", "of": {"defect": "Ba vacancy", "site": ["Ba", "2a", 0, 0, 0], "charge": 0}, "method": {"name": "r²SCAN supercell, relaxed in a fixed cell", "program": "dft", "known_error": "In 25 pure metals the vacancy's energy was 0.3 eV from the measured one on average and up to 1.1 eV off, and five vacancies other than O's in compounds with a gap were 0.2 to 1.1 eV too low; no alloy or metallic compound was checked, and of magnetic compounds only two oxides, whose O vacancies were 0.3 and 0.9 eV too high."}, "notes": ["It is in a supercell of 64 atoms that repeats every 10.4 Å.", "In the compound the chemical potential of Ba is at most its element's, and wherever it is lower, the vacancy costs less by as much.", "Only the neutral defect was calculated, though in a crystal with a gap a charged one may cost less.", "An element's sites are numbered in the order in which the structure lists them.", "The remaining notes are on the crystal's structure and ground state.", "The gap in r²SCAN is typically 20 to 30% too narrow, by our tests."], "caution": "Some of these results are doubtful; see the notes after them.", "structure": {"cell": {"a": 13.252, "b": 3.918, "c": 6.832, "beta": 99.78}, "sites": [["Ba", "2a", 0, 0, 0], ["Ba", "2a", 0.2276, 0, 0.7363], ["Ba", "2a", 0.4973, 0, 0.4917], ["Sr", "2a", 0.7211, 0, 0.2358], ["N", "2a", 0.1115, 0, 0.3585], ["N", "2a", 0.6103, 0, 0.8665], ["F", "2a", 0.3428, 0, 0.1334], ["F", "2a", 0.8486, 0, 0.5698]], "relaxed_in": "r²SCAN", "starting_structure": "a calculated one, made by putting other elements into a structure from the Materials Project or the Crystallography Open Database and relaxing it with the learned potential PET-OMat"}, "values": {"formation_energy_with_its_atom_put_in_its_element_eV": 2.88, "the_same_with_no_atom_moved_eV": 4.32, "element_as": "bcc Ba (space group Im-3m)", "change_of_net_moment_muB": 0.0}, "ground_state": {"method": "r²SCAN", "program": "dft", "energy_above_hull_meV_per_atom": 3, "magnetic_order": "none"}, "notes_on_the_results": {"notes": ["Those differ slightly, which adds to the error of any difference between the runs, and can by itself fail a check.", "Of the sites that DFT relaxed, the cheapest is Ba1.", "Relaxing moves the nearest atoms: 3 N by between 0.87 Å inwards and 0.49 Å outwards; 2 F by 0.19 Å outwards. That counts only the distance from the site, and the whole move is up to 3.31 Å. The distances that shorten by 0.4 Å or more, to under 3.6 Å, are 1 N–N from 3.89 to 1.30 Å, 1 Ba–N from 6.17 to 2.80 Å, 1 Ba–N from 4.76 to 2.83 Å and 1 N–Sr from 4.76 to 2.70 Å.", "The crystal's gap in r²SCAN is 1.47 eV, and the vacancy leaves 4.0 electrons in it, about 0.6 eV above the valence band (from 0.4 to 1.0 eV in this cell).", "A learned potential (PET-OMat) gave DFT its first guesses, and found no other low minimum by pushing the atoms around this vacancy. Ten further starting structures for DFT had a new bond between two of the vacancy's anions. One of those gave the lowest form. Also relaxed: Ba1 from its first guess, 0.49 eV higher (its largest move is N's 0.35 Å); Ba2 from its first guess, 0.82 eV higher (its largest move is N's 0.31 Å); Ba3 from its first guess, 1.00 eV higher (its largest move is N's 0.31 Å); Ba3 from a pushed guess, 1.29 eV higher; Ba3 from a starting structure with bonded anions, 2.29 eV higher; Ba1 from a starting structure with bonded anions, 2.35 eV higher; Ba2 from a starting structure with bonded anions, 2.54 eV higher; Ba2 from a starting structure with bonded anions, 3.19 eV higher."]}, "run_times": {"this_property": ["The learned potential PET-OMat, relaxations of a supercell with a vacancy (63 atoms, 3 defect positions): 56 s on 16 vCPUs (AMD EPYC).", "r²SCAN relaxation in a fixed cell, 30 runs (9 k-points): from 27 s (63 atoms, 6 steps) to 12 min (63 atoms, spin-polarised, 20 steps) on 16 vCPUs, summing to 58 min.", "r²SCAN single point, 41 runs (63 atoms, spin-polarised): from 24 s to 3.0 min (both of those: 9 k-points) on 16 vCPUs, summing to 45 min.", "r²SCAN single point, 2 runs (8 atoms): 12 s (72 k-points) and 17 s (128 k-points) on 4 vCPUs (Intel Xeon).", "r²SCAN single point, 6 runs (63 atoms, 9 k-points, spin-polarised): 3.9 to 6.4 min each on 16 vCPUs (Intel Xeon), summing to 32 min.", "Together these used 36 vCPU-hours.", "Its runs, timed or not, include those on the perfect crystal, but not any shared ones behind its element's energy."]}}